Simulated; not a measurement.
{"formula": "Sb2Se3", "space_group": "Pnma", "property": "relaxed structure and ground state", "method": {"name": "vdW-DF3-opt2", "program": "VASP 6.6.1", "in_general": "The crystal is relaxed with density functional theory in VASP, a plane-wave PAW code, using vdW-DF3-opt2, a nonlocal van der Waals functional, with spin. DFT starts from a learned potential's guess (PET-MAD or PET-OMat) where that lies near the starting structure, and from the starting structure too where the guess goes far. A few collinear magnetic orders are tried wherever a moment survives, and the relaxation keeps the starting symmetry unless such an order lowers it. All this is at 0 K, for perfectly ordered crystals, without zero-point energy, spin–orbit coupling or a Hubbard U. VASP gives the energies, forces and stresses, and our own optimiser moves the atoms and the cell, with the stress corrected for the finite cutoff."}, "structure": {"cell": {"a": 11.856, "b": 4.022, "c": 11.46}, "sites": [["Sb", "4c", 0.0222, 0.25, 0.1701], ["Sb", "4c", 0.351, 0.25, 0.9596], ["Se", "4c", 0.0552, 0.25, 0.6324], ["Se", "4c", 0.2144, 0.25, 0.3023], ["Se", "4c", 0.3711, 0.25, 0.5533]], "relaxed_in": "vdW-DF3-opt2", "starting_structure": "a measured one from the Crystallography Open Database", "before_relaxation": {"space_group": "Pnma", "cell": {"a": 11.68, "b": 3.98, "c": 11.58}, "sites": [["Sb", "4c", 0.0305, 0.25, 0.172], ["Sb", "4c", 0.3522, 0.25, 0.9603], ["Se", "4c", 0.0534, 0.25, 0.6268], ["Se", "4c", 0.2132, 0.25, 0.3065], ["Se", "4c", 0.3698, 0.25, 0.5566]]}}, "values": {"volume_Å3_per_atom": 27.32, "density_g_per_cm3": 5.84, "formation_energy_eV_per_atom": -0.251, "band_gap_eV": 0.79, "least_direct_gap_eV": 0.79, "magnetic_order": "none"}, "measured": ["Measured at an unlisted temperature: a = 11.680 Å, b = 3.980 Å and c = 11.580 Å (Zeitschrift für anorganische und allgemeine Chemie 263, 280, 1953; COD 1537807). The relaxed volume is 1.5% larger. In the measured cell, the relaxed fractional coordinates put every atom within 0.10 Å of its measured place."], "notes_on_the_results": {"notes": ["Relaxed Sb₂Se₃: space group Pnma, 20 atoms in the primitive cell, 27.32 Å³ per atom, 5.84 g/cm³", "Neighbours: Sb1 has 6 Se (3 at 2.73 to 2.74 and 3 at 3.12 to 3.16 Å) [1 more Se at 3.66 Å]. Sb2 has 7 Se (5 at 2.64 to 3.03 and 2 at 3.48 Å). Se1 has 5 Sb (1 at 2.64, 2 at 3.03 and 2 at 3.16 Å). Se2 has 3 Sb (1 at 2.74 and 2 at 2.81 Å). Se3 has 5 Sb (2 at 2.73, 1 at 3.12 and 2 at 3.48 Å, the nearest two 95° apart).", "The strongest bonds, judged by their lengths, form layers, and the shortest contact between those is Se–Se at 3.42 Å.", "Formation energy: −0.251 eV per atom, from rhombohedral Sb (space group R-3m) and trigonal Se (space group P3_121).", "Magnetism: no moments survive from a start with parallel spins.", "Band gap (vdW-DF3-opt2): 0.79 eV, direct, at a point near k = (0, 0, 0.2). Here k is in the reciprocal axes of the conventional cell."]}, "run_times": {"this_calculation": ["VASP, vdW-DF3-opt2 single point (20 atoms, 12 k-points, spin-polarised, light settings): 1.9 min on 32 vCPUs (AMD EPYC).", "The learned potential PET-OMat, finite-difference Hessian to precondition DFT's relaxation, 3 runs (20 atoms): 9 to 11 s each on 4 vCPUs (AMD EPYC), summing to 29 s.", "VASP, vdW-DF3-opt2 relaxation, 3 runs (20 atoms): from 5.9 min (40 k-points, 3 steps) to 13 min (12 k-points, 8 steps) on 32 vCPUs, summing to 27 min.", "VASP, vdW-DF3-opt2 single point with band energies (20 atoms, 40 k-points, bands at 96 k-points): 9.1 min on 32 vCPUs (Intel Xeon).", "Together these used 20 vCPU-hours."]}}